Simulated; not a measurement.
{"formula": "NaCl", "space_group": "Fm-3m", "property": "the electronic and static permittivities, Born charges and optical vibrations at Γ", "method": {"name": "the dielectric response, starting from the crystal as relaxed in r²SCAN+rVV10", "program": "our DFT code", "run_in": "r²SCAN+rVV10", "as_run": ["Our DFT code calculated the response to a field by perturbation theory in r²SCAN, and the vibrations at Γ from displacements in r²SCAN+rVV10, for the relaxed crystal."], "by_quantity": ["birefringence: r²SCAN, of the electrons alone, at long wavelengths; in size", "electronic permittivity: r²SCAN", "refractive index: r²SCAN, of the electrons alone, at long wavelengths"], "in_general": "Perturbation theory gives the electronic permittivity and, except in most magnets, the Born charges. Where it can't take the ground state's functional, another stands in. Harmonic vibrations give the ions' part. Against measurements, r²SCAN's electronic permittivity was typically 5% off (HSE06's 2%), at worst 31% high or 66% low, and the top frequency 3%. Across 120 crystals, r²SCAN's static permittivity was typically 4% off below 20, and 21% above. Our DFT code gives the electrons' response and force constants. A repeat uses VASP. Our own scripts take slopes where runs give only forces or Berry phases, impose symmetry and sum rules, find the modes, and apply Gonze and Lee's formulas."}, "notes": ["Our DFT code calculated the response to a field by perturbation theory in r²SCAN, and the vibrations at Γ from displacements in r²SCAN+rVV10, for the relaxed crystal."], "structure": {"cell": {"a": 5.567}, "sites": [["Na", "4a", 0, 0, 0], ["Cl", "4b", 0.5, 0.5, 0.5]], "relaxed_in": "r²SCAN+rVV10", "starting_structure": "a measured one from the Crystallography Open Database"}, "values": {"electronic_permittivity": "2.43 (in r²SCAN)", "static_permittivity": 5.2, "refractive_index": "1.559 (in r²SCAN)", "birefringence": "0 (in r²SCAN)", "lowest_optical_vibration_at_Γ_in_cm⁻¹": 184, "highest_vibration_at_Γ_without_the_longitudinal_shift_in_cm⁻¹": 184, "highest_vibration_at_Γ_with_the_longitudinal_shift_in_cm⁻¹": 269}, "notes_on_the_results": {"notes": ["Electronic permittivity ε∞, with the ions held: 2.43. Well below the gap and above the vibrations, the mean gives a refractive index of 1.559.", "Born charges in e, as means over directions: Na +1.07, Cl −1.07.", "Static permittivity, with the ions free and the cell held: 5.22. The ions' part comes from the vibration at 184 cm⁻¹, whose kinetic energy is 61% Na and 39% Cl.", "Optical vibrations at Γ, without the longitudinal shift, in cm⁻¹: 184* (×3). Those marked * are infrared-active. With the field that a long polar wave brings, the highest frequency in any direction is 269 cm⁻¹."]}, "run_times": {"this_calculation": ["Our DFT code, r²SCAN+rVV10 finite-difference Γ-point phonons with their ground state (2 atoms, 6×6×6 k-mesh): 26 s on 4 vCPUs (Intel Xeon).", "Our DFT code, r²SCAN DFPT permittivity and Born charges with their ground state (2 atoms, 6×6×6 k-mesh): 6 s on 4 vCPUs (Intel Xeon).", "Together these used 2.1 vCPU-minutes."]}}